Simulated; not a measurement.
{"formula": "BiOTeSe2", "space_group": "P4/nmm", "property": "electric field gradients and quadrupole couplings", "method": {"name": "r²SCAN", "program": "dft", "known_error": "In our tests on 74 crystals, 83 quadrupole couplings of various elements lay typically 10% from the measured ones, and within 25% four times in five, though small ones can be far off."}, "notes": ["The gradients are for atoms at rest. Vzz is the tensor's principal value of largest size. A coupling is the size of eQVzz/h, for the isotope's tabulated quadrupole moment Q (Stone, IAEA, INDC(NDS)-0833, 2021, and for Bi arXiv:2503.19488). A site's number counts its element's sites in the structure's order. The gradients are calculated with harder PAW data than usual, which can change the gradients at elements other than Bi by about a tenth.", "Spin–orbit coupling is left out, which can move the gradients at and beside Bi and Te. In our tests it moved some heavy elements' by next to nothing, and Bi's in Bi₂Se₃ by over half."], "caution": "Some of these results are doubtful; see the notes after them.", "structure": {"origin_choice": 2, "cell": {"a": 4.075, "c": 13.865}, "sites": [["Bi", "2c", 0.25, 0.25, 0.0877], ["O", "2a", 0.75, 0.25, 0], ["Te", "2c", 0.25, 0.25, 0.6232], ["Se", "2c", 0.25, 0.25, 0.3887], ["Se", "2c", 0.25, 0.25, 0.8082]], "relaxed_in": "r²SCAN", "starting_structure": "a calculated one from the Alexandria database"}, "values": {"sites": {"Bi": {"Vzz_1e21_V_per_m2": -5.06, "asymmetry": 0.0, "Vzz_axis": "along c", "isotope": "209Bi", "quadrupole_coupling_size_MHz": 51.6, "highest_NQR_line_MHz": 8.61}, "O": {"Vzz_1e21_V_per_m2": -1.84, "asymmetry": 0.0, "isotope": "17O", "quadrupole_coupling_size_MHz": 1.14, "highest_NQR_line_MHz": 0.342}, "Te": {"Vzz_1e21_V_per_m2": 27.7, "asymmetry": 0.0}, "Se1": {"Vzz_1e21_V_per_m2": -37.3, "asymmetry": 0.0}, "Se2": {"Vzz_1e21_V_per_m2": 39.5, "asymmetry": 0.0}}}, "ground_state": {"method": "r²SCAN", "program": "dft", "energy_above_hull_meV_per_atom": 38, "magnetic_order": "none"}, "notes_on_the_results": {"notes": ["By Löwdin's projections, Bi's p orbital along the axis of Vzz holds 0.62 electrons, and the two across it 0.59 each on average. These counts move charge from anions to cations, so they compare only between sites with like neighbours, and to about 0.03 electron. In our tests an imbalance of under 0.2 electron followed the gradient poorly.", "At O, Te, Se1 and Se2, a coarser mesh of k-points may change the gradient by up to a quarter, or by 0.04 × 10²¹ V/m² where it is small."]}, "run_times": {"this_property": ["r²SCAN single point with electric field gradients (10 atoms, 1,734 k-points, 800 eV cutoff): 55 s on 16 vCPUs (AMD EPYC).", "r²SCAN single point with electric field gradients (10 atoms, 768 k-points, 800 eV cutoff): 62 s on 4 vCPUs (AMD EPYC).", "r²SCAN single point (10 atoms, 392 k-points): 32 s on 4 vCPUs (AMD EPYC).", "Together these used 21 vCPU-minutes."]}}